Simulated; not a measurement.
{"formula": "C15H16N4O2", "space_group": "Cc", "property": "relaxed structure and formation energy", "method": {"name": "r²SCAN+rVV10", "program": "dft", "known_error": "On molecular and organic crystals with hydrogen in our tests, none with a Hubbard U, it put 14 formation energies 0.1 eV per atom below their measured enthalpies, and made volumes 5% too small, on average. Its competing phases and elements may have used any of our builds. Put on one zero, their energies agreed within 0.13 meV per atom in nine of ten, but about one magnetic run in fifty ended in another state."}, "notes": ["The hull is built from a list of measured and predicted phases of these elements, in the same method. Most of those were relaxed by a learned potential and then loosely by DFT, which in a few left the potential's cell as it was.", "The formation energy leaves out zero-point energy, which matters with so much hydrogen, and in our tests those of compounds rich in N–H bonds lay 0.06 to 0.19 eV per atom below their measured enthalpies.", "The cohesive energy is relative to free atoms, and not to free molecules.", "An organic compound can lie far above the hull and still keep, since its bonds change only over high barriers.", "The groups are judged by their atoms' distances, and leave out bonds to metals.", "A label such as C1 counts that element's sites, in the structure's order.", "The formation energy is relative to graphite, H₂ molecules, O₂ molecules and N₂ molecules.", "Our list of phases has no other structure of this formula, so none was compared.", "In a crystal of molecules, the gap in r²SCAN+rVV10 was typically 35 to 45% narrower than by G₀W₀ in our tests."], "structure": {"cell": {"a": 16.092, "b": 9.723, "c": 9.62, "beta": 110.99}, "sites": [["C", "4a", 0, 0.0317, 0], ["C", "4a", 0.0183, 0.0978, 0.8863], ["C", "4a", 0.1087, 0.4284, 0.307], ["C", "4a", 0.1109, 0.3008, 0.3737], ["C", "4a", 0.1418, 0.4397, 0.1924], ["C", "4a", 0.1752, 0.323, 0.1479], ["C", "4a", 0.1762, 0.2006, 0.2233], ["C", "4a", 0.2174, 0.0747, 0.1851], ["C", "4a", 0.2731, 0.1568, 0.7675], ["C", "4a", 0.3742, 0.1409, 0.8157], ["C", "4a", 0.3729, 0.3219, 0.447], ["C", "4a", 0.4174, 0.0742, 0.9684], ["C", "4a", 0.4261, 0.4266, 0.5316], ["C", "4a", 0.4609, 0.299, 0.3075], ["C", "4a", 0.4793, 0.2282, 0.1827], ["H", "4a", 0.0425, 0.0505, 0.5629], ["H", "4a", 0.0753, 0.0701, 0.8578], ["H", "4a", 0.0818, 0.5176, 0.3438], ["H", "4a", 0.0855, 0.7128, 0.9635], ["H", "4a", 0.1414, 0.4612, 0.6406], ["H", "4a", 0.2018, 0.6752, 0.5592], ["H", "4a", 0.2137, 0.0144, 0.8721], ["H", "4a", 0.2456, 0.8078, 0.1521], ["H", "4a", 0.2558, 0.7679, 0.3368], ["H", "4a", 0.3147, 0.7134, 0.969], ["H", "4a", 0.3541, 0.1486, 0.1133], ["H", "4a", 0.3895, 0.0771, 0.7344], ["H", "4a", 0.386, 0.0253, 0.4691], ["H", "4a", 0.4037, 0.2424, 0.8151], ["H", "4a", 0.4096, 0.4738, 0.6205], ["H", "4a", 0.4877, 0.0554, 0.9902], ["O", "4a", 0.0528, 0.2607, 0.6697], ["O", "4a", 0.2392, 0.072, 0.0736], ["N", "4a", 0.145, 0.1889, 0.3341], ["N", "4a", 0.229, 0.0297, 0.7794], ["N", "4a", 0.3889, 0.2594, 0.3359], ["N", "4a", 0.4111, 0.1555, 0.0904]], "relaxed_in": "r²SCAN+rVV10", "before_relaxation": {"source": "a measured one from the Crystallography Open Database", "space_group": "Cc", "cell": {"a": 16.756, "b": 9.919, "c": 9.767, "beta": 110.14}, "sites": [["C", "4a", 0, 0.0381, 0], ["C", "4a", 0.0158, 0.1048, 0.8881], ["C", "4a", 0.1053, 0.4194, 0.3094], ["C", "4a", 0.1118, 0.2986, 0.3813], ["C", "4a", 0.1359, 0.4282, 0.1978], ["C", "4a", 0.1724, 0.3155, 0.1587], ["C", "4a", 0.1771, 0.199, 0.2378], ["C", "4a", 0.2185, 0.0752, 0.2036], ["C", "4a", 0.2721, 0.1509, 0.7875], ["C", "4a", 0.3686, 0.1377, 0.8313], ["C", "4a", 0.3748, 0.3314, 0.4483], ["C", "4a", 0.4119, 0.0736, 0.9791], ["C", "4a", 0.4284, 0.4291, 0.5301], ["C", "4a", 0.4584, 0.2998, 0.3102], ["C", "4a", 0.4734, 0.2271, 0.1858], ["H", "4a", 0.0372, 0.0278, 0.5538], ["H", "4a", 0.0643, 0.0858, 0.8658], ["H", "4a", 0.0806, 0.4938, 0.3367], ["H", "4a", 0.0898, 0.7073, 0.9565], ["H", "4a", 0.1324, 0.4909, 0.6479], ["H", "4a", 0.1928, 0.6814, 0.5815], ["H", "4a", 0.2156, 0.01, 0.8794], ["H", "4a", 0.2491, 0.8169, 0.1878], ["H", "4a", 0.2592, 0.7824, 0.3494], ["H", "4a", 0.3269, 0.6911, 0.9711], ["H", "4a", 0.366, 0.15, 0.1304], ["H", "4a", 0.3813, 0.0844, 0.7581], ["H", "4a", 0.3857, 0.0131, 0.4815], ["H", "4a", 0.3924, 0.2268, 0.8314], ["H", "4a", 0.4162, 0.4724, 0.605], ["H", "4a", 0.471, 0.0575, 0.9916], ["O", "4a", 0.042, 0.2636, 0.6673], ["O", "4a", 0.2388, 0.0702, 0.0933], ["N", "4a", 0.148, 0.1891, 0.3483], ["N", "4a", 0.2306, 0.0247, 0.7987], ["N", "4a", 0.3879, 0.2673, 0.3382], ["N", "4a", 0.4077, 0.155, 0.1003]]}}, "values": {"formation_energy_eV_per_atom": -0.157, "energy_above_hull_meV_per_atom": 177, "cohesive_energy_eV_per_atom": 4.97, "band_gap_eV": 3.47, "gap_is_direct": false, "least_direct_gap_eV": 3.5, "density_g_per_cm3": 1.34, "volume_Å3_per_atom": 9.5, "magnetic_order": "none", "covalent_groups_of_non_metals_per_formula_unit": {"C15H16N4O2": 1}, "dimensions_of_bonding": 0, "is_polar": true, "nearest_neighbours_Å": {"H–N": 1.02, "C–H": 1.08, "C–O": 1.24, "C–N": 1.33}, "neighbours": {"C1, C2, C3, C5, C6 and C13": "1 H at 1.08 Å and 2 C at 1.39 Å (C–C–C 118 to 119°)", "C4 and C11": "1 H at 1.09 Å, 1 N at 1.33 Å and 1 C at 1.39 Å (N–C–C 123°)", "C7 and C14": "1 N at 1.34 Å and 2 C at 1.39 to 1.50 Å", "C8 and C15": "1 O at 1.24 Å, 1 N at 1.33 to 1.34 Å (O–C–N 124°) and 1 C at 1.50 Å", "C9 and C12": "2 H at 1.09 Å (108° apart), 1 N at 1.45 Å and 1 C at 1.53 Å (N–C–C 113 to 114°)", "C10": "2 H at 1.09 and 1.10 Å (107° apart) and 2 C at 1.53 Å (C–C–C 114°)", "H1, H2, H3, H4, H5, H6, H8, H9, H10, H12, H13, H14, H15 and H16": "1 C at 1.08 to 1.10 Å", "H7 and H11": "1 N at 1.02 Å, facing 1 O at 1.90 to 1.92 Å (N–H···O 144 to 150°)", "O1 and O2": "1 C at 1.24 Å", "N1 and N3": "2 C at 1.33 to 1.34 Å (118° apart)", "N2 and N4": "1 H at 1.02 Å and 2 C at 1.33 to 1.45 Å (C–N–C 123°)"}, "lowest_mixture_of_other_formulas": [{"formula": "C", "share_of_atoms": 0.405}, {"formula": "NH3·H2O", "space_group": "Pbca", "share_of_atoms": 0.378, "formation_energy_eV_per_atom": -0.675}, {"formula": "NH3", "space_group": "P2_13", "share_of_atoms": 0.216, "formation_energy_eV_per_atom": -0.365, "structure_is_from": "the Materials Project"}], "energy_above_that_mixture_meV_per_atom": 177}, "measured": ["Measured at an unlisted temperature: a = 16.756 Å, b = 9.919 Å, c = 9.767 Å and β = 110.14° (Munro and Wilson, Acta Crystallographica C, 2010; COD 2017813). The relaxed volume is 7.8% smaller. In the measured cell, the relaxed fractional coordinates put every atom but H within 0.16 Å of its measured place, and every H within 0.35 Å. A measured place of H is often rough, above all where it was found with X-rays, which hardly see H and put it too near the atom that it is bonded to."], "notes_on_the_results": {"notes": ["DFT reaches this structure both by itself and after a learned potential has taken the relaxation's first steps. No distortion of lower symmetry was looked for, except any that an order of spins or orbitals brings, so the crystal may be unstable against one.", "Its volume ends 8% smaller than in the measured structure from which it began. The calculation leaves out thermal and zero-point expansion.", "The strongest bonds, judged by their lengths, form separate C₁₅H₁₆O₂N₄ groups, and the shortest contact between those is H–O at 1.90 Å. Between atoms other than H it is O–N at 2.81 Å.", "No moments survive from a start with parallel spins.", "The band gap is indirect, from a point near k = (0.66, 0.33, 0.3) to the zone-boundary point k = (1, 0, 0). At their nearest, the two edges' k-points lie 0.30 Å⁻¹ apart. The least direct gap lies at the zone-boundary point k = (1, 0, 0). Here k is in the reciprocal axes of the conventional cell."]}, "run_times": {"relaxation_and_ground_state": ["The learned potential PET-MAD, first guess at the structure, which DFT may not use (74 atoms): 48 s on 4 vCPUs (AMD EPYC).", "r²SCAN+rVV10 single point, 2 runs (74 atoms, 16 k-points, spin-polarised): 39 to 50 s each on 16 vCPUs (Intel Xeon).", "r²SCAN+rVV10 relaxation, 3 runs (74 atoms): from 29 s (60 k-points, 2 steps) to 38 s (8 k-points, 15 steps) on 16 vCPUs, summing to 99 s.", "r²SCAN+rVV10 single point with band energies, 2 runs (74 atoms, 18 k-points): 14 s (bands at 20 k-points) and 19 s (bands at 46 k-points) on 16 vCPUs (AMD EPYC).", "Together these used 62 vCPU-minutes."]}}